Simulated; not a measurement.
{"formula": "SrMg4Cu2", "space_group": "P4_2/mnm", "property": "relaxed structure and formation energy", "method": {"name": "r²SCAN", "program": "dft", "known_error": "On alloys and other crystals with few anions or none in our tests, it missed measured formation enthalpies by 0.05 eV per atom and volumes by 1.5% on average. Its competing phases and elements may have used any of our builds. Put on one zero, their energies agreed within 0.13 meV per atom in nine of ten, but about one magnetic run in fifty ended in another state."}, "notes": ["A learned potential took the relaxation's first steps, and DFT finished it. No distortion of lower symmetry was looked for, except any that an order of spins or orbitals brings, so the crystal may be unstable against one.", "The hull is built from a list of measured and predicted phases of these elements, in the same method. Most of those were relaxed by a learned potential and then loosely by DFT, which in a few left the potential's cell as it was.", "In our tests the cohesive energies of 22 transition metals missed by 0.4 eV per atom on average, and a compound carries its elements' errors in proportion.", "The states at the Fermi level are averaged over about 0.1 eV.", "The formation energy is relative to fcc Sr (ferromagnetic in r²SCAN, unlike the real metal; the moments lower that metal by about 8 meV per Sr atom), hcp Mg and fcc Cu.", "Our list of phases has no other structure of this formula, so none was compared."], "values": {"formation_energy_eV_per_atom": -0.066, "energy_above_hull_meV_per_atom": 45, "cohesive_energy_eV_per_atom": 2.41, "band_gap_eV": 0.0, "states_at_fermi_level_per_eV_per_atom": 0.45, "unenhanced_sommerfeld_coefficient_mJ_per_K2_per_mol_of_atoms": 1.06, "density_g_per_cm3": 3.37, "volume_Å3_per_atom": 21.97, "magnetic_order": "none", "dimensions_of_bonding": 3, "is_polar": false, "nearest_neighbours_Å": {"Mg–Cu": 2.75, "Sr–Cu": 3.31}, "neighbours": {"Sr": "6 Cu (2 at 3.31 and 4 at 3.42 Å) and 12 Mg (8 at 3.65 and 4 at 3.73 Å)", "Mg": "3 Cu (2 at 2.75 and 1 at 2.78 Å), 6 Mg (1 at 2.97, 4 at 3.09 and 1 at 3.11 Å) and 3 Sr (2 at 3.65 and 1 at 3.73 Å)", "Cu": "6 Mg (4 at 2.75 and 2 at 2.78 Å) and 3 Sr (1 at 3.31 and 2 at 3.42 Å)"}, "lowest_mixture_of_other_formulas": [{"formula": "SrMg2", "space_group": "P6_3/mmc", "share_of_atoms": 0.429, "formation_energy_eV_per_atom": -0.111, "structure_is_from": "the Materials Project"}, {"formula": "MgCu2", "space_group": "Fd-3m", "share_of_atoms": 0.286, "formation_energy_eV_per_atom": -0.126, "structure_is_from": "the Materials Project"}, {"formula": "Mg2Cu", "space_group": "Fddd", "share_of_atoms": 0.286, "formation_energy_eV_per_atom": -0.095, "structure_is_from": "the Materials Project"}], "energy_above_that_mixture_meV_per_atom": 45}, "structure": {"cell": {"a": 8.415, "c": 4.343}, "sites": [["Sr", "2a", 0, 0, 0], ["Mg", "8i", 0.163, 0.5873, 0], ["Cu", "4f", 0.2782, 0.2782, 0]], "relaxed_in": "r²SCAN", "before_relaxation": {"source": "a calculated one from the Alexandria database", "space_group": "P4_2/mnm", "cell": {"a": 8.446, "c": 4.367}, "sites": [["Sr", "2a", 0, 0, 0], ["Mg", "8i", 0.1624, 0.5876, 0], ["Cu", "4f", 0.2808, 0.2808, 0]]}}, "notes_on_the_results": {"notes": ["The relaxed crystal is itself among the listed phases, one from Alexandria.", "No moments survive from a start with parallel spins."]}, "run_times": {"relaxation_and_ground_state": ["The learned potential PET-MAD, first guess at the structure, which DFT may not use (14 atoms): 11 s on 4 vCPUs (AMD EPYC).", "r²SCAN single point, 4 runs (14 atoms): from 12 s (108 k-points, light settings) to 21 s (108 k-points, spin-polarised, light settings) on 4 vCPUs (AMD EPYC), summing to 71 s.", "r²SCAN relaxation, 2 runs (14 atoms): 17 s (160 k-points, 7 steps) and 19 s (300 k-points, 8 steps) on 16 vCPUs (AMD EPYC).", "r²SCAN single point with band energies (14 atoms, 160 k-points, bands at 84 k-points): 13 s on 16 vCPUs (AMD EPYC).", "Together these used 19 vCPU-minutes."]}}